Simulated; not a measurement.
{"formula": "AgZn2F5", "space_group": "Cmcm", "property": "lattice thermal conductivity", "of": {"temperature_K": 300}, "method": {"name": "the phonons' Boltzmann equation with three-phonon, four-phonon and isotope scattering, and wave-like tunnelling between branches, on forces from r²SCAN", "program": "The DFT code, phono3py 4.13 and FourPhonon 1.3, with our own scripts for the force constants", "known_error": "In our tests near 300 K, some in PBEsol, crystals that were too anharmonic for this method or had imaginary modes came out at 0.3 to 4 times the measured value."}, "notes": ["The crystal is taken as perfectly ordered, and any mixing of its elements on one kind of site, as in a solid solution, would usually lower the conductivity, and greatly if their masses differ widely.", "An element's sites are numbered in the order in which the structure lists them.", "Wavevectors q are in the reciprocal axes of the conventional cell.", "The remaining notes are on the crystal's structure and ground state.", "r²SCAN puts Cu's and Ag's filled d levels too high, so such a compound's gap is typically 1 to 2 eV too narrow, and can close."], "caution": "Some of these results are doubtful; see the notes after them.", "structure": {"cell": {"a": 3.978, "b": 10.273, "c": 10.075}, "sites": [["Ag", "4c", 0, 0.0649, 0.25], ["Zn", "8f", 0, 0.3576, 0.061], ["F", "4c", 0, 0.3036, 0.25], ["F", "8f", 0, 0.1742, 0.5335], ["F", "8f", 0, 0.4533, 0.6162]], "relaxed_in": "r²SCAN", "starting_structure": "a calculated one from the Alexandria database"}, "values": {"conductivity_W_per_m_K": null}, "ground_state": {"method": "r²SCAN", "program": "dft", "energy_above_hull_meV_per_atom": 34, "magnetic_order": "none"}, "notes_on_the_results": {"notes": ["The conductivity isn't settled, since at 300 K the calculated widths of its phonons are on average 8.3% of their frequencies, and we trust this perturbation theory only up to 8%. The fitted force constants give no imaginary phonon.", "The solution itself came to 1.95 W/(m K), as a mean over directions. That and the figures below may be far off, and count as no values. In our tests, crystals that were too anharmonic mostly came out at 0.4 to 0.9 times their measured conductivities, but CuI at 4 times. The force constants were fitted to the forces in 86 randomly displaced supercells, with Born charges found by perturbation theory with r²SCAN.", "By direction, the solution came to 2.38 W/(m K) along a, 1.44 along b and 2.02 along c.", "The heat capacity is 2.86 MJ/(m³ K). In displacements as large as classical thermal motion's, the cubic forces are 24% of the harmonic ones. The strongest bonds set that figure, which says little of a loosely held atom. Over all the modes, most of which carry little heat, the phonons' widths are on average 8.3% of their frequencies. Four-phonon collisions make 20% of the scattering of those that carry the heat.", "Half of the heat is carried by phonons below 37 cm⁻¹, and nine tenths below 209, in a spectrum that reaches 489. Half is carried by free paths of over 11 nm, in modes that hold 0.82% of the heat capacity. Half is carried by phonons that are faster than 1.7 km/s, and half by those that live longer than 6.3 ps. These medians follow whichever modes still carry the heat, so more scattering can raise them.", "By frequency, in steps of 50 cm⁻¹ from zero, the shares of the heat are 60, 14, 7, 7, 3 and 3%, with 5% above 300. By branch, counted from the lowest at each wavevector, the first 6 carry 25, 22, 13, 4, 3 and 1%, and the other 42 together 32%.", "These are the 8 modes with the largest shares of the heat on this mesh of 550 wavevectors, each with its number of equivalent wavevectors, its frequency, speed and lifetime, and their joint share: branch 2 at q = (0, 1/5, 0), ×2, 11 cm⁻¹, 1.7 km/s, 130 ps, 3.3%; branch 1 at q = (0, 1/5, 0), ×2, 11 cm⁻¹, 1.7 km/s, 130 ps, 3.1%; branch 1 at q = (1/11, 0, 0), ×2, 14 cm⁻¹, 1.9 km/s, 79 ps, 2.9%; branch 3 at q = (0, 0, 1/5), ×2, 31 cm⁻¹, 4.5 km/s, 16 ps, 2.9%; branch 3 at q = (0, 1/5, 0), ×2, 23 cm⁻¹, 3.3 km/s, 26 ps, 2.5%; branch 1 at q = (1/11, 0, 1/5), ×4, 17 cm⁻¹, 1.7 km/s, 47 ps, 2.4%; branch 2 at q = (0, 1/5, 1/5), ×4, 18 cm⁻¹, 2.0 km/s, 34 ps, 2.1%; branch 2 at q = (1/11, 1/5, 1/5), ×8, 26 cm⁻¹, 2.0 km/s, 16 ps, 2.0%. The modes nearest Γ also stand for the longer waves that the mesh misses, so their shares, and those of the lowest frequencies, depend on the mesh. The four-phonon rates are sampled at random, so the lifetime and share of a mode that is scattered mostly that way can be far off.", "It would be 21% higher without four-phonon scattering, the same with one isotope of each element, and the same by relaxation times, which treat every collision as resisting the flow. Tunnelling between modes gives 27% of it, or 0.53 W/(m K), which is left out of the shares of the heat above. Our own correction for the longest sound waves, which phono3py's mesh samples poorly, gives 10% of the conductivity. In grains of 100 nm, whose walls scatter every phonon, it is 1.63 W/(m K), or 84% as much. That includes 0.53 W/(m K) of tunnelling, which was calculated again with the walls' scattering added to the modes' widths. Of the heat in those grains, tunnelling aside, half is carried below 50 cm⁻¹ and nine tenths below 257, and the lowest three branches carry 49%. With tunnelling, the conductivity within such a grain is 2.10 W/(m K) along a, 1.06 along b and 1.72 along c. Tunnelling isn't calculated again for the mean values without four-phonon scattering and with one isotope of each element, but is held at 0.53 W/(m K).", "By the fitted force constants, the lowest optical mode at Γ is 45 cm⁻¹, moving the atoms mostly along b, with 58% of its kinetic energy on Zn and 39% on F (22% on F2 and 16% on F3); and the lowest mode of the waves that double the cell, at q = (1/2, 1/2, 1/2), is 25 cm⁻¹, with 67% of its kinetic energy on Ag and 30% on F (13% on F2). Under 40 cm⁻¹ the fit can be off by tens of cm⁻¹, and can hide a weak instability. A mode can be low because its atoms are heavy, so these shares needn't show which atom is held most loosely.", "At 300 K its phonons are strongly damped. Heat then also shifts their frequencies, which is left out, and can change the value by a third or more.", "A separate calculation of its harmonic spectrum, by frozen waves, found no imaginary mode at its own wavevectors."]}, "run_times": {"this_property": ["Drawing of randomly displaced supercells: 2 s on 4 vCPUs (AMD EPYC).", "r²SCAN single point, 88 runs: from 9 s (48 atoms, 12 k-points) to 50 s (80 atoms, 30 k-points) on 16 vCPUs (AMD EPYC), summing to 22 min.", "r²SCAN single point, 2 runs (48 atoms, 8 k-points): 28 s each on 4 vCPUs (AMD EPYC).", "r²SCAN DFPT permittivity and Born charges with their ground state (16 atoms, 80 k-points, further k-points of its own for the field's response): 51 s on 16 vCPUs (AMD EPYC).", "phono3py and FourPhonon, phonon Boltzmann transport with three-phonon scattering and randomly sampled four-phonon processes, after a fit of force constants to given forces (16 atoms, 550 three-phonon q-points): 4.3 min on 16 vCPUs (AMD EPYC).", "Together these used 7.4 vCPU-hours."]}}